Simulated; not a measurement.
{"formula": "LiZnAsO4·H2O", "space_group": "Pna2_1", "property": "dielectric response", "method": {"name": "r²SCAN perturbation theory, at 0 K", "program": "dft"}, "notes": ["Harmonic stretches of bonds to H lie several per cent above the real ones.", "Any group that turns in the real crystal, and would add to the static permittivity, is held here in one orientation.", "The indices and the reflectance, at normal incidence, hold well below the gap and above the vibrations, and the polarisability is by Clausius and Mossotti's relation. A single permittivity is a mean over directions, and the single index and the reflectance follow from the mean electronic permittivity. The principal indices are listed lowest first, and the birefringence is their spread.", "Tensors have x along a and y in the plane of a and b, and a Born tensor is that of the atom at its site's listed position, with a row for each direction of the field. An element's sites are numbered in the structure's order.", "The listed frequencies are harmonic, at Γ and transverse, with each degenerate set given once. Stability away from Γ wasn't calculated.", "The static permittivity is for a cell that keeps its shape, so it leaves out any part from a piezoelectric strain.", "The remaining notes are on the crystal's structure and ground state.", "The gap in r²SCAN is typically 20 to 30% too narrow, by our tests."], "values": {"static_permittivity": 7.06, "electronic_permittivity": 2.64, "ionic_permittivity": 4.42, "refractive_index": 1.62, "principal_refractive_indices": [1.607, 1.624, 1.643], "birefringence": 0.036, "reflectance_below_the_gap": 0.057, "electronic_polarisability_Å3_per_formula_unit": 9.75, "static_permittivity_tensor": [[5.57, 0, 0], [0, 5.89, 0], [0, 0, 9.71]], "electronic_permittivity_tensor": [[2.64, 0, 0], [0, 2.58, 0], [0, 0, 2.7]], "born_charges_e": [{"site": "Li", "mean": 1.06, "tensor": [[1.01, -0.1, 0.04], [-0.11, 1.06, -0.08], [-0.12, 0.04, 1.1]]}, {"site": "Zn", "mean": 2.11, "tensor": [[2.19, -0.23, 0.01], [-0.14, 2.01, 0.23], [-0.03, -0.28, 2.13]]}, {"site": "H1", "mean": 0.53, "tensor": [[0.35, 0.08, 0.03], [0.09, 0.55, -0.21], [0.01, -0.18, 0.69]]}, {"site": "H2", "mean": 0.5, "tensor": [[0.34, -0.02, 0.09], [0, 0.58, -0.18], [0.06, -0.16, 0.58]]}, {"site": "As", "mean": 3.28, "tensor": [[3.42, -0.05, -0.05], [0.47, 3.06, -0.37], [0.16, 0.35, 3.36]]}, {"site": "O1", "mean": -0.99, "tensor": [[-0.79, -0.13, 0.1], [-0.13, -1.03, -0.06], [0.06, -0.09, -1.14]]}, {"site": "O2", "mean": -1.57, "tensor": [[-2.31, 0.34, -0.13], [0.16, -1.19, 0.22], [-0.13, 0.06, -1.21]]}, {"site": "O3", "mean": -1.64, "tensor": [[-1.08, 0.06, -0.09], [-0.05, -1.98, -0.38], [-0.13, -0.51, -1.84]]}, {"site": "O4", "mean": -1.61, "tensor": [[-1.18, -0.15, -0.04], [-0.24, -1.36, 0.35], [-0.1, 0.31, -2.3]]}, {"site": "O5", "mean": -1.67, "tensor": [[-1.96, 0.77, -0.27], [0.86, -1.69, 0.15], [-0.14, 0.04, -1.38]]}], "infrared_active_frequencies_cm-1": [43, 48, 69, 72, 81, 87, 92, 105, 107, 111, 117, 118, 122, 142, 147, 151, 166, 167, 170, 172, 188, 189, 205, 208, 212, 232, 233, 236, 239, 243, 286, 300, 304, 320, 325, 326, 338, 387, 401, 404, 414, 417, 425, 439, 439, 441, 448, 454, 458, 470, 477, 479, 507, 511, 511, 517, 525, 527, 548, 580, 582, 607, 608, 707, 730, 736, 802, 803, 808, 815, 817, 831, 834, 851, 857, 866, 902, 908, 1583, 1586, 1602, 3555, 3622, 3623, 3688, 3689, 3696], "permittivity_that_each_adds": [0.01, 0.01, 0.6, 0.05, 0.12, 0.04, 0.02, 0.05, 0.0, 0.1, 0.03, 0.06, 0.32, 0.01, 0.11, 0.12, 0.07, 0.36, 0.0, 0.0, 0.0, 0.01, 0.08, 0.11, 0.08, 0.04, 0.08, 0.19, 0.04, 0.0, 0.05, 0.02, 0.01, 0.07, 0.0, 0.02, 0.15, 0.05, 0.02, 0.01, 0.0, 0.09, 0.0, 0.07, 0.02, 0.05, 0.0, 0.11, 0.0, 0.04, 0.02, 0.0, 0.16, 0.02, 0.0, 0.08, 0.0, 0.01, 0.14, 0.03, 0.03, 0.0, 0.09, 0.01, 0.01, 0.0, 0.1, 0.0, 0.0, 0.0, 0.09, 0.14, 0.0, 0.0, 0.01, 0.01, 0.0, 0.0, 0.01, 0.0, 0.0, 0.0, 0.0, 0.0, 0.0, 0.0, 0.0], "other_optical_frequencies_cm-1": [61, 82, 93, 114, 118, 140, 173, 175, 197, 224, 237, 290, 318, 330, 390, 418, 448, 475, 497, 512, 536, 564, 714, 806, 828, 857, 914, 1604, 3555, 3698], "highest_polar_longitudinal_frequency_cm-1": 3704}, "structure": {"cell": {"a": 11.032, "b": 8.221, "c": 5.098}, "sites": [["Li", "4a", 0.1827, 0.1737, 0], ["Zn", "4a", 0.1222, 0.3685, 0.499], ["H", "4a", 0.0167, 0.9609, 0.3431], ["H", "4a", 0.035, 0.8312, 0.5677], ["As", "4a", 0.1674, 0.5828, 0.9945], ["O", "4a", 0.0182, 0.0838, 1.0028], ["O", "4a", 0.0418, 0.6842, 0.9034], ["O", "4a", 0.1639, 0.3923, 0.867], ["O", "4a", 0.183, 0.5665, 0.3239], ["O", "4a", 0.2115, 0.1803, 0.3694]], "relaxed_in": "r²SCAN", "starting_structure": "a measured one from the Crystallography Open Database"}, "ground_state": {"method": "r²SCAN", "program": "dft", "energy_above_hull_meV_per_atom": 15, "magnetic_order": "none"}, "notes_on_the_results": {"notes": ["Of the 4.42 that the ions add to the mean permittivity, 0.60 comes from the vibration at 69 cm⁻¹ (kinetic energy 71% O and 20% H) and 0.36 from that at 167 cm⁻¹ (72% O and 17% H). The polar vibrations' mean frequency, weighted by what each adds and taken over inverse squares, is 133 cm⁻¹.", "The lowest optical vibration's kinetic energy is 37% O, 32% As and 29% Zn, and the highest one's 93% H."], "on_the_method": {"known_error": "In our tests against measurements, in r²SCAN, electronic permittivities of main-group and closed-shell compounds were typically 4% too high (65 crystals), and static ones under 20 were 4% off (85, mostly measured at room temperature), but no tested crystal was molecular or hydrogen-bonded."}}, "run_times": {"this_property": ["r²SCAN DFPT Γ-point phonons, permittivity and Born charges with their ground state (40 atoms, 24 k-points, further k-points of its own for the field's response): 9.8 min on 4 vCPUs (Intel Xeon 6975P-C)."]}}